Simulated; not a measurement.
{"formula": "HfTi2InN", "space_group": "P4/mmm", "property": "electric field gradients and quadrupole couplings", "method": {"name": "r²SCAN", "program": "dft", "known_error": "In our tests on 74 crystals, none a known magnet or with a U, 83 quadrupole couplings lay typically 10% from the measured ones, but small ones can be far off, and in four salts with nearly degenerate d orbitals Fe's Mössbauer splittings were mostly 1.6 to 3 times too large."}, "notes": ["The gradients are for atoms at rest. Vzz is the tensor's principal value of largest size. A coupling is the size of eQVzz/h, for the isotope's tabulated quadrupole moment Q (Stone, IAEA, INDC(NDS)-0833, 2021).", "Spin–orbit coupling is left out, which can move the gradients at and beside Hf and In. In our tests it moved some heavy elements' by next to nothing, and Bi's in Bi₂Se₃ by over half.", "The gradients are those of the magnetic state, whose order, uneven filling of the orbitals or slight distortion can give a site a gradient or an asymmetry that the structure's symmetry forbids. Where it makes a site's atoms differ, the largest is given. An NQR line leaves out the hyperfine field of that order, which would split it."], "caution": "Some of these results are doubtful; see the notes after them.", "structure": {"cell": {"a": 4.171, "c": 4.517}, "sites": [["Hf", "1a", 0, 0, 0], ["Ti", "2e", 0, 0.5, 0.5], ["In", "1c", 0.5, 0.5, 0], ["N", "1b", 0, 0, 0.5]], "relaxed_in": "r²SCAN", "starting_structure": "a calculated one from the Alexandria database"}, "values": {"sites": {"Hf": {"Vzz_1e21_V_per_m2": -28.1, "asymmetry": 0.04, "isotope": "177Hf", "quadrupole_coupling_size_MHz": 2291, "highest_NQR_line_MHz": 491}, "Ti": {"Vzz_1e21_V_per_m2": -7.73, "asymmetry": 0.43, "isotope": "49Ti", "quadrupole_coupling_size_MHz": 46.1, "highest_NQR_line_MHz": 9.7}, "In": {"Vzz_1e21_V_per_m2": 3.68, "asymmetry": 0.07, "Vzz_axis": "along c", "isotope": "115In", "quadrupole_coupling_size_MHz": 68.7, "highest_NQR_line_MHz": 11.5}, "N": {"Vzz_1e21_V_per_m2": 1.1, "asymmetry": 0.06, "isotope": "14N", "quadrupole_coupling_size_MHz": 0.543, "highest_NQR_line_MHz": 0.415}}}, "ground_state": {"method": "r²SCAN", "program": "dft", "energy_above_hull_meV_per_atom": 51, "magnetic_order": "antiferromagnetic"}, "notes_on_the_results": {"notes": ["By Löwdin's projections, In's p orbital along the axis of Vzz holds 0.92 electrons, and the two across it 0.92 each on average. These counts move charge from anions to cations, so they compare only between sites with like neighbours, and to about 0.03 electron. In our tests an imbalance of under 0.2 electron followed the gradient poorly.", "At Hf, Ti and N, a coarser mesh of k-points may change the gradient by up to a quarter, or by 0.04 × 10²¹ V/m² where it is small.", "The remaining notes are on the crystal's structure and ground state.", "DFT often gives a metal weak moments that the real one lacks, so this one's may not be real."]}, "run_times": {"this_property": ["r²SCAN single point with electric field gradients, 2 runs (10 atoms, spin-polarised): 63 s (1,152 k-points) and 1.7 min (2,400 k-points) on 16 vCPUs (AMD EPYC).", "r²SCAN single point (10 atoms, 576 k-points, spin-polarised): 59 s on 16 vCPUs (AMD EPYC).", "Together these used 60 vCPU-minutes."]}}